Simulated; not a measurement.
{"formula": "CsAcSnS4", "space_group": "P2_1/m", "property": "Mössbauer parameters", "of": {"nucleus": "119Sn"}, "method": {"name": "r²SCAN+rVV10", "program": "dft", "known_error": "In our tests its isomer shifts missed 27 measured ones by 0.12 mm/s on average, and its splittings were typically a quarter off, and too large for tin(II)."}, "notes": ["The parameters are for atoms at rest. Velocities are for the γ ray of 23.87 keV. The splitting has the sign of eQVzz, for the excited level's tabulated quadrupole moment Q of −132 mb (Stone, IAEA, INDC(NDS)-0833, 2021).", "The isomer shift is against CaSnO₃ or SnO₂, from the density at the nucleus by a straight line that is fitted to the measured shifts of 27 sites. How well it ranks similar crystals hasn't been tested.", "Spin–orbit coupling is left out, which can move the gradients at and beside Sn. In our tests it moved some heavy elements' by next to nothing, and Bi's in Bi₂Se₃ by over half.", "The remaining notes are on the crystal's structure and ground state.", "The gap in r²SCAN+rVV10 is typically 20 to 30% too narrow, by our tests."], "structure": {"cell": {"a": 7.047, "b": 6.95, "c": 9.47, "beta": 108}, "sites": [["Cs", "2e", 0.2355, 0.25, 0.4381], ["Ac", "2e", 0.2654, 0.25, 0.9456], ["Sn", "2e", 0.7161, 0.25, 0.8199], ["S", "2e", 0.917, 0.25, 0.6614], ["S", "2e", 0.9218, 0.25, 0.0747], ["S", "4f", 0.488, 0.5129, 0.7888]], "relaxed_in": "r²SCAN+rVV10", "starting_structure": "a calculated one from the Alexandria database"}, "values": {"sites": {"Sn": {"isomer_shift_mm_per_s": 1.23, "quadrupole_splitting_mm_per_s": 0.48, "Vzz_1e21_V_per_m2": -5.77, "asymmetry": 0.09, "Vzz_axis": "at 19° to its shortest bond (to S)"}}}, "ground_state": {"method": "r²SCAN+rVV10", "program": "dft", "energy_above_hull_meV_per_atom": 5, "magnetic_order": "none"}, "notes_on_the_results": {"notes": ["By Löwdin's projections, Sn's valence shell holds 1.09 s and 2.04 p electrons, of which the p orbital along the axis of Vzz holds 0.70 electrons, and the two across it 0.67 each on average. These counts move charge from anions to cations, so they compare only between sites with like neighbours, and to about 0.03 electron. In our tests an imbalance of under 0.2 electron followed the gradient poorly. In a few test crystals an s electron was worth about +3.6 mm/s of shift, and a p electron −0.4."]}, "run_times": {"this_property": ["r²SCAN+rVV10 single point with electric field gradients (14 atoms, 90 k-points): 14 s on 16 vCPUs (AMD EPYC).", "r²SCAN+rVV10 single point (14 atoms, 90 k-points): 35 s on 16 vCPUs (Intel Xeon).", "Together these used 13 vCPU-minutes."]}}